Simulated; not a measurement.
{"formula": "CoPt", "space_group": "C2/m", "property": "magnetic moments under pressure", "method": {"name": "r²SCAN, from cells of slightly less and more volume with the shape and atoms relaxed, at 0 K", "program": "dft", "known_error": "In our tests of r²SCAN on three strongly magnetic metals, the net moment's fall with pressure was within 12% of the measured one in two of them, but three times too small in YFe₂, and in 29 crystals whose d ln m/d ln V was 1 or more, another meta-GGA found no magnetic order in half, and typically differed by a factor of two in the rest."}, "notes": ["The values leave out spin–orbit coupling.", "The remaining notes are on the crystal's structure and ground state.", "r²SCAN puts the magnetic metals Cr, Fe and Co too low in energy beside many of their compounds, so one that has been made can seem unstable, most of all where that element is among its competing phases.", "r²SCAN can give a metal moments that are too large, or that the real one lacks, and can choose the wrong order."], "caution": "The crystal's structure or ground state is in some doubt; see the notes after the results.", "values": {"log_moment_slope_with_log_volume": 0.32, "hydrostatic_bulk_modulus_GPa": 220}, "structure": {"cell": {"a": 9.505, "b": 2.678, "c": 4.575, "beta": 114.11}, "sites": [["Co", "4i", 0.1347, 0, 0.309], ["Pt", "4i", 0.3827, 0, 0.2011]], "relaxed_in": "r²SCAN", "starting_structure": "a calculated one from the Alexandria database"}, "ground_state": {"method": "r²SCAN", "program": "dft", "energy_above_hull_meV_per_atom": 54, "magnetic_order": "ferromagnetic"}, "notes_on_the_results": {"notes": ["With 2% less and more volume (steps of 0.02 in ln V), and the shape and atoms relaxed, in the same magnetic order, the pressure changes by +4.76 and −4.03 GPa, which is a bulk modulus of 220 GPa. Each 1% of volume changes a by 0.33%, b by 0.27% and c by 0.40%, and the angles too.", "The integral of the spin density's size, which is 1.39 μB per atom, changes by −0.70% when squeezed and by +0.60% when stretched, so d ln m/d ln V is 0.32. The net moment changes by −0.013 and +0.014 μB per formula unit.", "The remaining notes are on the crystal's structure and ground state.", "Another structure of this formula, a measured one (COD 1525472) in space group P4/mmm, lies 52 meV per atom below the crystal."]}, "run_times": {"this_property": ["r²SCAN relaxation in a fixed cell, 9 runs (4 atoms, 4,320 k-points, spin-polarised): from 34 s (1 step) to 2.5 min (3 steps) on 16 vCPUs, summing to 10 min."]}}